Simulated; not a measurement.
{"formula": "DyRh2B2C", "space_group": "I4/mmm", "property": "relaxed structure and formation energy", "method": {"name": "r²SCAN", "program": "our DFT code", "known_error": "On compounds of trivalent lanthanides with 4f in the core in our tests, it missed measured volumes by 1.5% and five formation enthalpies by 0.1 eV per atom on average. Its competing phases and elements may have used one too. Put on one zero, their energies agreed within 0.13 meV per atom in nine of ten, but about one magnetic run in fifty ended in another state."}, "notes": ["A learned potential took the relaxation's first steps, and DFT finished it. No distortion of lower symmetry was looked for, except any that an order of spins or orbitals brings, so the crystal may be unstable against one.", "The hull is built from a list of measured and predicted phases of these elements, in the same method. Most of those were relaxed by a learned potential and then loosely by DFT, which in a few left the potential's cell as it was.", "The states at the Fermi level are averaged over about 0.1 eV.", "Our list of phases has no other structure of this formula, so none was compared.", "Dy is calculated as trivalent, with its 4f electrons held in the core, so their moment and levels are left out. Its PAW file is pslibrary's, regenerated with an added f projector that was set by agreement with VASP.", "Holding 4f in the core leaves false steps in formation energy from one lanthanide to the next. The energy above the hull mostly cancels these steps. A frozen 4f shell overstates the lanthanides' contraction. In our r²SCAN tests against measured cells, insulators' volumes were typically 2% too large with Pr or Nd and 1 to 2% too small with Dy to Tm, against 0.5% too large with Y, La or Lu."], "structure": {"cell": {"a": 3.765, "c": 10.326}, "sites": [["Dy", "2a", 0, 0, 0], ["Rh", "4d", 0, 0.5, 0.25], ["B", "4e", 0, 0, 0.3555], ["C", "2b", 0, 0, 0.5]], "relaxed_in": "r²SCAN", "before_relaxation": {"source": "a calculated one from the Materials Project", "space_group": "I4/mmm", "cell": {"a": 3.813, "c": 10.263}, "sites": [["Dy", "2a", 0, 0, 0], ["Rh", "4d", 0, 0.5, 0.25], ["B", "4e", 0, 0, 0.3545], ["C", "2b", 0, 0, 0.5]]}}, "values": {"formation_energy_eV_per_atom": -0.683, "energy_above_hull_meV_per_atom": 0, "band_gap_eV": 0.0, "states_at_fermi_level_per_eV_per_atom": 0.33, "unenhanced_sommerfeld_coefficient_mJ_per_K2_per_mol_of_atoms": 0.78, "density_g_per_cm3": 9.12, "volume_Å3_per_atom": 12.2, "magnetic_order_without_4f_moments": "none", "dimensions_of_bonding": 3, "is_polar": false, "nearest_neighbours_Å": {"B–C": 1.49, "Rh–B": 2.18, "Dy–C": 2.66}, "neighbours": {"Dy": "4 C at 2.66 Å, 8 B at 3.05 Å and 8 Rh at 3.20 Å", "Rh": "4 B at 2.18 Å, 4 Rh at 2.66 Å and 4 Dy at 3.20 Å [RhB₄ tetrahedron, angles 105 to 120°]", "B": "1 C at 1.49 Å and 4 Rh at 2.18 Å", "C": "2 B at 1.49 Å (180° apart) and 4 Dy at 2.66 Å"}, "shortest_distances_of_other_pairs_Å": {"Dy–Dy": 3.77}, "lowest_mixture_of_other_formulas": [{"formula": "Dy2Rh5B4", "space_group": "Fmmm", "share_of_atoms": 0.733, "formation_energy_eV_per_atom": -0.803, "structure_is_by_analogy": true}, {"formula": "DyB2C2", "space_group": "P4/mbm", "share_of_atoms": 0.167, "formation_energy_eV_per_atom": -0.554, "structure_is_from": "the Materials Project"}, {"formula": "C", "share_of_atoms": 0.1}], "energy_above_that_mixture_meV_per_atom": -2}, "notes_on_the_results": {"notes": ["The formation energy is relative to hcp Dy (taken without spin, though weak 5d moments would lower it by about 20 meV per atom), fcc Rh, α-rhombohedral B and graphite.", "The relaxed crystal is itself among the listed phases, one from the Materials Project, and the Materials Project or the COD lists a sample in its space group.", "No lower state came from starting with parallel spins."]}, "run_times": {"relaxation_and_ground_state": ["The learned potential PET-OMat, first guess at the structure, which DFT may not use (6 atoms): 10 s on 4 vCPUs (Intel Xeon).", "Our DFT code, r²SCAN single point, 5 runs (6 atoms): from 7 s (512 k-points, light settings) to 12 s (1,200 k-points) on 4 vCPUs (AMD EPYC), summing to 44 s.", "Our DFT code, r²SCAN relaxation (6 atoms, 512 k-points, 5 steps): 12 s on 4 vCPUs (AMD EPYC).", "Our DFT code, r²SCAN relaxation (6 atoms, 1,200 k-points, 5 steps): 8 s on 16 vCPUs (AMD EPYC).", "Our DFT code, r²SCAN single point with band energies (6 atoms, 576 k-points, bands at 284 k-points): 14 s on 4 vCPUs (AMD EPYC).", "Together these used 7.5 vCPU-minutes."]}}